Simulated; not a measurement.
{"title": "Selective deposition: H₂ [hydrogen] on what MoF₆ [molybdenum hexafluoride] leaves on amorphous Ta₂O₅ with 4.7 OH per nm²", "notation": "A star marks what is bound to the surface. Where an atom is called the face's, it may be the fragment's.", "series": [{"series": "Selective deposition: H₂ [hydrogen] on what MoF₆ [molybdenum hexafluoride] leaves on each surface", "what_changes": "the surface"}, {"series": "Selective deposition: H₂ [hydrogen] on what each precursor leaves on amorphous Ta₂O₅ with 4.7 OH per nm²", "what_changes": "the precursor"}, {"series": "Selective deposition: each co-reactant on what MoF₆ [molybdenum hexafluoride] leaves on amorphous Ta₂O₅ with 4.7 OH per nm²", "what_changes": "the co-reactant"}], "method": {"slab": "The slab was cut from a glass that the learned potential PET-MAD-S 1.6 quenched from the melt, and that r²SCAN+rVV10 relaxed to zero stress. Its lower part is held, and carries three split water molecules. That potential placed the water, and annealed the slab, and r²SCAN+rVV10 then chose among several forms. It carries the product of the fastest first reaction that was found, O–H* + MoF₆ → O–MoF₅* + HF. For this record DFT relaxed all but the 49 held atoms of the slab's 107 (MoTa₂₄H₁₁O₆₆F₅), in a periodic cell of 11.13 by 11.42 Å at 92° (1.27 nm²) that is 30 Å high.", "dft": "Plane-wave PAW DFT, with a cutoff of 570 eV (around which the plane waves fade out), the Γ point alone, Gaussian smearing of 0.01 eV and a dipole correction. Each gas is one molecule in a box, at the same cutoff. Structures were converged on r²SCAN+rVV10's own forces, to 0.03 eV/Å unless a doubt says otherwise, by our optimiser, in which a learned potential only chooses the next point. Each energy is then a single point with a search for lower electronic states, magnetic ones included. The values in HSE06-D3(BJ), optB88-vdW, rev-vdW-DF2 and ωB97M-V are such single points on r²SCAN+rVV10's structures, and not those methods' own minima or saddles.", "search_for_poses": "The bound state is the lowest unreacted one that the searches for reactions met, so only places near the reacting sites were tried.", "search_for_reactions": "The sorts of reaction were chosen by rule, from the molecule's groups and the face's sites. Each was searched with the potential PET-MAD (PET-MAD-S 1.6, learned from r²SCAN without spin), with D3(BJ) added, from many docked starts at a few sites of each kind, by climbing from half-made bonds and by driving them. A second search with a learned potential proposed further paths. DFT followed the likeliest paths of the likeliest sorts, going by their tops and by how firmly their products are held. A product is its own path's, and a lower one may lie at another site. A saddle has a negative curvature in DFT, and was followed down on both sides. No barrier was searched for between the gas, the bound state and a path's own start. A lower path, or another reaction altogether, may exist.", "warnings": "The optimiser's points go through the program's interface for dynamics, which can warn of a trajectory's energy whenever the search jumps to an unrelated structure. A real change of electronic state at a given structure shows against its single point, and is then listed as a doubt.", "states": "All of these are r²SCAN+rVV10's, unless a key names another method. An atom's number is its place in the cell, and a bonded neighbour is any atom within about 1.3 times the sum of the covalent radii, which at a saddle can be a mere contact. Energies count from the surface before the step, with any arriving gas far away. An imaginary wavenumber is from DFT's curvature along a direction that the optimiser's model gave, so its size is a lower limit. A slab's gap and edges are those of the whole thin slab at its k-points, surface states and underside included, so they aren't the material's own. Where a molecule has no bound empty level, its LUMO is a state of its box. The dipole is the whole cell's, and is positive where its positive end is on top. Lists of vibrations hold the other atoms still, and so can give a smaller imaginary one. Positions are those of the molecule and the atoms that hold it, with the vacuum along +z."}, "known_errors": ["This method's transition states missed our check against measurements: r²SCAN+rVV10 put 18 of 19, mostly of small molecules on silicon and metals, lower against the gas than experiments do, and was off by 0.38 eV on average (76% of their mean size, or 3.7 decades in a rate at 250 °C), and rev-vdW-DF2 by 0.30 eV (59%). A second check judged r²SCAN+rVV10's mean errors by pass marks that we fixed beforehand. Its measurements are mostly of small molecules, and its desorptions mostly of weakly bound ones, near 200 K. The 55 free-energy barriers to desorption from metals were 22% off, mostly too high, which passes, but is no better than guessing one value for all (rev-vdW-DF2 was 30% off, mostly too low, and misses). Without Au and Ag r²SCAN+rVV10's error is 32%, which would miss. The 31 on bare oxides and graphite were 18% off, which passes (rev-vdW-DF2 was 29% off, and misses). The 20 prefactors of desorption were 1.5 decades off, mostly too high, which only just passes, but is no better than guessing one value for all. The 16 free-energy barriers to a first reaction on metals were 26% off, mostly too low, which misses (rev-vdW-DF2 was 26% off, mostly too low, and misses). The 14 free-energy barriers to a layer's decomposition on metals were 51% off, mostly too high, which misses, and is no better than guessing one value for all (rev-vdW-DF2 was 50% off, and misses). The worst was four times too high, in a perfect layer that left its fragments no free site, and 3 more layers gave no value. The 10 chances that a precursor reacts at a collision were 4.2 decades off, too high in 8, which misses, and is no better than guessing one value for all (rev-vdW-DF2 was 4.0 decades off, too high in 8, and misses). About half of those references are our estimates from the dose that saturates a face, whereas the calculation is for its best site. The 12 chances that H₂ or CH₄ reacts at a collision with a metal were 1.6 decades off, too high in 12, which passes (rev-vdW-DF2 was 1.0 decades off, too high in 10, and passes). The 43 full layers' densities were 27% off, which misses. On metals the outcome was right for 42 of 43 molecules that react on heating, and 18 of 27 that leave whole, which misses. Another 5 of its slowest cases hadn't ended. No rate was checked for a precursor of Mo, Ru or Hf, on a native oxide, or for any precursor on a layer.", "In r²SCAN+rVV10, 39 bound states moved by 0.02 eV on average (1% of the binding), and by 0.2 eV at most. The tops of 34 fastest reactions moved by 0.11 eV (11% of the barrier): four were lower by 0.1 to 0.5 eV, and three were higher, the worst by 0.8 and 1.2 eV. Once a slower reaction's top fell by 0.5 eV, which made it the fastest. Both searches share their potentials and their rules for sites, so they can miss the same path.", "Outside the rates, energies are electronic ones, extrapolated to no smearing, with no zero-point, thermal or entropy terms and no spin–orbit coupling. They hold for this slab and coverage, and the slab's size wasn't varied for this case.", "The face is one ideal slab, without steps, defects or impurities other than any that its description names, and it carries one such molecule in each cell.", "These are calculated steps on ideal slabs, and no forecast of whether or where a film grows, even where the methods agree. A rule that we built on such steps called 22 of 50 published cases of selective deposition rightly (44%), where always saying “no selectivity” gets 25.", "The Ta₂O₅ slab isn't in its lowest form. The values here count from the slab as it was prepared, unless they say otherwise."], "doubts": ["This is one patch of 1.3 nm² of one glass, whose sites differ from each other and from other patches'.", "The fragment is taken as given. By r²SCAN+rVV10 at 250 °C and 10 Pa it forms at 10^2.7 s⁻¹ for each site. That first reaction has doubts of its own."], "binding": {"value": {"quantity": "adsorption energy, which is negative where it binds. With its sign turned it's the barrier to desorption, if none lies in the way of adsorption", "eV": {"r²SCAN+rVV10": -0.08, "HSE06-D3(BJ)": -0.11, "optB88-vdW": -0.1, "rev-vdW-DF2": -0.08, "ωB97M-V": -0.09}, "agreement": "The slab's 5 methods with dispersion agree on the sign, and span 0.03 eV, about a value near zero."}, "held_by": "no bond or hydrogen bond, going by distances", "shortest_distances_Å": {"its H to the face's H": 2.01}, "states": {"the surface alone": {"bonded_neighbours_Å": {"H99": "O82 0.96"}, "bader_charges_e": {"H99": 0.64}, "gap_eV": {"r²SCAN+rVV10": 2.26, "HSE06-D3(BJ)": 3.32}, "band_edges_from_the_vacuum_eV": {"r²SCAN+rVV10": {"highest_filled": -7.97, "lowest_empty": -5.71}, "HSE06-D3(BJ)": {"highest_filled": -8.79, "lowest_empty": -5.46}}, "dipole_e_Å": -0.54}, "the free molecule": {"bonded_neighbours_Å": {"H108": "H109 0.74", "H109": "H108 0.74"}, "bader_charges_e": {"H108": 0.0, "H109": 0.0}, "homo_lumo_gap_eV": {"r²SCAN+rVV10": 10.91, "HSE06-D3(BJ)": 11.49}}, "the bound molecule": {"bonded_neighbours_Å": {"H99": "O82 0.96", "H108": "H109 0.75", "H109": "H108 0.75"}, "bader_charges_e": {"H99": 0.64, "H108": -0.01, "H109": 0.03, "sum over the atoms from the gas": 0.01}, "gap_eV": {"r²SCAN+rVV10": 2.22, "HSE06-D3(BJ)": 3.28}, "dipole_e_Å": -0.5}}, "vibrations": {"method": "r²SCAN+rVV10, harmonic, with imaginary wavenumbers written as negative", "moving_atoms": "H2", "zero_point_energy_less_the_reactants_eV": 0.06, "wavenumbers_per_cm": [4371, 476, 204, 171, 143, 60]}, "positions_Å": "O82 8.56 4.12 17.58; H99 8.28 4.77 18.24; H108 8.34 6.02 19.82; H109 7.63 6.14 19.61"}, "reactions": [{"sort": "transfer of its hydrogen to the fragment's F", "equation": "MoF₅* + H₂ → MoHF₄* + HF", "reacting_bonds": {"where_the_path's_search_began": "at the grafted Mo, with the molecule's hydrogen going straight to the F", "bonds_to_form": ["H109–F106", "Mo102–H108"], "bonds_to_break": ["H108–H109"], "bonds_free_to_break_or_stay": ["Mo102–F106"]}, "outcome": "One saddle was found on the path.", "doubts": ["Some of these results are doubtful; see the notes after them."], "values": [{"quantity": "barrier, from the bound molecule to the highest saddle", "eV": {"r²SCAN+rVV10": 1.39, "HSE06-D3(BJ)": 1.46, "optB88-vdW": 1.5, "rev-vdW-DF2": 1.45, "ωB97M-V": 1.49}, "agreement": "The slab's 5 methods with dispersion span 0.11 eV, or 8% of r²SCAN+rVV10's value."}, {"quantity": "energy of the highest saddle, from the reactants apart", "eV": {"r²SCAN+rVV10": 1.31, "HSE06-D3(BJ)": 1.36, "optB88-vdW": 1.41, "rev-vdW-DF2": 1.36, "ωB97M-V": 1.4}, "agreement": "The slab's 5 methods with dispersion agree on the sign, and span 0.10 eV, or 8% of r²SCAN+rVV10's value."}, {"quantity": "energy of the path's last minimum, from the reactants apart. It lies near or above the products apart, and no barrier between the two is known", "eV": {"r²SCAN+rVV10": 1.12, "HSE06-D3(BJ)": 0.92, "optB88-vdW": 1.13, "rev-vdW-DF2": 1.1, "ωB97M-V": 1.0}, "agreement": "The slab's 5 methods with dispersion agree on the sign, and span 0.21 eV, or 19% of r²SCAN+rVV10's value."}, {"quantity": "reaction energy with the by-product in the gas, from the reactants apart", "eV": {"r²SCAN+rVV10": 1.07, "HSE06-D3(BJ)": 0.88, "optB88-vdW": 1.2, "rev-vdW-DF2": 1.18, "ωB97M-V": 0.72}, "agreement": "The slab's 5 methods with dispersion agree on the sign, and span 0.48 eV, or 45% of r²SCAN+rVV10's value."}], "states": [{"state": "the path's start", "is": "a minimum", "energy_eV": -0.08, "lengths_Å": {"H109–F106": 4.69, "Mo102–H108": 4.61, "H108–H109": 0.75, "Mo102–F106": 1.9}, "bonded_neighbours_Å": {"Mo102": "O100 1.75, F103 1.84, F107 1.86, F105 1.87, F104 1.88, F106 1.90", "F106": "Mo102 1.90", "H108": "H109 0.75", "H109": "H108 0.75"}, "bader_charges_e": {"Mo102": 3.15, "F106": -0.65, "H108": -0.01, "H109": 0.03, "sum over the atoms from the gas": 0.01}, "gap_eV": {"r²SCAN+rVV10": 2.22, "HSE06-D3(BJ)": 3.28}, "dipole_e_Å": -0.5}, {"state": "the saddle", "is": "a saddle", "energy_eV": 1.31, "lengths_Å": {"H109–F106": 1.14, "Mo102–H108": 1.84, "H108–H109": 1.0, "Mo102–F106": 2.43}, "angles_deg": {"H108–H109–F106": 154, "Mo102–F106–H109": 60, "H109–H108–Mo102": 90, "F106–Mo102–H108": 56}, "imaginary_wavenumber_per_cm": 381, "bonded_neighbours_Å": {"Mo102": "O100 1.74, F105 1.84, F103 1.85, F104 1.86, F107 1.92, F106 2.43, H108 1.84, H109 2.10", "F106": "H109 1.14, Mo102 2.43", "H108": "H109 1.00, Mo102 1.84", "H109": "H108 1.00, F106 1.14, Mo102 2.10"}, "bader_charges_e": {"Mo102": 2.97, "F106": -0.69, "H108": -0.28, "H109": 0.5}, "gap_eV": {"r²SCAN+rVV10": 2.92, "HSE06-D3(BJ)": 3.99}, "dipole_e_Å": -0.62}, {"state": "the path's end", "is": "a minimum", "energy_eV": 1.12, "lengths_Å": {"H109–F106": 0.97, "Mo102–H108": 1.76, "H108–H109": 1.34, "Mo102–F106": 3.54}, "bonded_neighbours_Å": {"Mo102": "O100 1.75, H108 1.76, F103 1.84, F105 1.86, F104 1.87, F107 1.89", "F106": "H109 0.97", "H108": "Mo102 1.76", "H109": "F106 0.97"}, "bader_charges_e": {"Mo102": 2.94, "F106": -0.74, "H108": -0.36, "H109": 0.68}, "gap_eV": {"r²SCAN+rVV10": 2.46, "HSE06-D3(BJ)": 3.59}, "dipole_e_Å": -0.61}, {"state": "the surface after the step", "is": "a minimum", "lengths_Å": {"Mo102–H108": 1.66}, "bonded_neighbours_Å": {"Mo102": "H108 1.66, O100 1.76, O64 2.37, F105 1.84, F104 1.93, F107 1.95, F103 1.96", "H108": "Mo102 1.66"}, "bader_charges_e": {"Mo102": 2.79, "H108": -0.12}, "gap_eV": {"r²SCAN+rVV10": 2.97, "HSE06-D3(BJ)": 4.15}, "band_edges_from_the_vacuum_eV": {"r²SCAN+rVV10": {"highest_filled": -7.88, "lowest_empty": -4.91}, "HSE06-D3(BJ)": {"highest_filled": -8.73, "lowest_empty": -4.58}}, "dipole_e_Å": -0.59, "other_bonds_since_the_reactants": "O64–Mo102 formed"}, {"state": "the leaving gas", "is": "a molecule of HF", "lengths_Å": {"H109–F106": 0.92}, "bonded_neighbours_Å": {"F106": "H109 0.92", "H109": "F106 0.92"}, "bader_charges_e": {"F106": -0.72, "H109": 0.72}, "homo_lumo_gap_eV": {"r²SCAN+rVV10": 9.74, "HSE06-D3(BJ)": 10.74}}], "vibrations_at_its_top": {"method": "r²SCAN+rVV10, harmonic, with imaginary wavenumbers written as negative", "moving_atoms": "H3F3Mo", "zero_point_energy_less_the_reactants_eV": 0.13, "wavenumbers_per_cm": [3316, 1843, 1750, 1275, 1207, 1092, 730, 704, 617, 559, 509, 442, 367, 312, 206, 194, 189, 166, 120, 98, -366]}, "positions_Å": {"the saddle": "Mo102 3.74 7.65 18.71; F106 4.19 5.56 17.56; H108 5.39 7.20 18.03; H109 5.01 6.34 17.69", "the surface after the step": "O64 5.62 7.05 15.43; O100 3.94 8.02 17.08; Mo102 5.26 7.09 17.77; F103 4.37 5.45 17.16; F104 6.78 5.91 17.63; F105 4.96 6.43 19.47; F107 5.68 8.62 18.90; H108 6.49 8.01 17.16"}, "notes_on_the_results": {"doubts": ["Another proposed path, which might be lower, came to nothing in DFT. It reacted in another way first."]}}], "rates": {"about": "Rates are by transition-state theory, from each named method's energies on r²SCAN+rVV10's structures, with a value for each temperature. The spread is the range of the methods' logarithms. rev-vdW-DF2 and optB88-vdW are close kin, so their agreement shows little. Gases are ideal, with their translation, rigid rotation, symmetry number and spin. Calculated vibrations are r²SCAN+rVV10's harmonic ones, of the whole molecule and of the surface's light atoms that it engages. A small imaginary one counts as real, and any under 50 cm⁻¹ is raised to that. Every site is taken to cover 0.2 nm², to match the calculated one, to ignore its neighbours and to trap each molecule that strikes it while it's empty. Desorption follows from that by detailed balance. “At once” marks a constant over kT/h, about 10¹³ s⁻¹, where this theory fails and no spread is given. A reaction's rate is how fast an unreacted site is converted for good, if that were its only reaction. A product can fall back until its by-product leaves, or until a further step uses it up, which is assumed to take a second. Only the time that a site spends unreacted is counted, so a rate can exceed that step's. The rate includes the wait for a molecule, so it can't exceed the collisions, and methods that all reach that limit may still differ on the barrier. Tunnelling, other conformers and a weakly bound molecule's free gliding are left out, so the spread isn't the whole error. These are single steps on an ideal face, and not rates of growth.", "celsius": [150, 250, 350, 450], "gas_pressure_Pa": 10, "log10_collisions_with_a_site_per_second": [5.3, 5.2, 5.2, 5.1], "the_whole_molecule": {"vibrations": "calculated", "entropy_of_adsorption_J_per_mol_K_at_250_C_and_1_bar": -73, "desorption": {"log10_prefactor_per_second_at_250_C": 12.8, "arrhenius_activation_energy_eV_at_250_C": {"HSE06-D3(BJ)": 0.01}, "log10_rate_constant_per_second": {"r²SCAN+rVV10": [12.9, 12.9, 12.9, 12.9], "rev-vdW-DF2": [12.9, 12.9, 12.9, 12.8], "optB88-vdW": [12.8, 12.8, 12.8, 12.8], "HSE06-D3(BJ)": [12.6, 12.7, 12.7, 12.7], "ωB97M-V": [12.9, 12.9, 12.8, 12.8], "spread": [0.3, 0.2, 0.2, 0.2]}}, "log10_share_of_sites_taken_if_it_did_not_react": {"r²SCAN+rVV10": [-7.7, -7.7, -7.7, -7.7], "rev-vdW-DF2": [-7.6, -7.7, -7.7, -7.7], "optB88-vdW": [-7.5, -7.6, -7.6, -7.6], "HSE06-D3(BJ)": [-7.4, -7.5, -7.5, -7.5], "ωB97M-V": [-7.6, -7.7, -7.7, -7.7], "spread": [0.3, 0.2, 0.2, 0.2]}}, "reactions": [{"equation": "MoF₅* + H₂ → MoHF₄* + HF", "vibrations": "calculated", "over_its_transition_state_from_the_bound_molecule": {"log10_prefactor_per_second_at_250_C": 9.8, "arrhenius_activation_energy_eV_at_250_C": {"r²SCAN+rVV10": 1.37, "rev-vdW-DF2": 1.42, "optB88-vdW": 1.48, "HSE06-D3(BJ)": 1.44, "ωB97M-V": 1.46}, "log10_rate_constant_per_second": {"r²SCAN+rVV10": [-6.5, -3.4, -1.3, 0.2], "rev-vdW-DF2": [-7.2, -3.9, -1.7, -0.1], "optB88-vdW": [-7.8, -4.4, -2.2, -0.5], "HSE06-D3(BJ)": [-7.3, -4.0, -1.8, -0.2], "ωB97M-V": [-7.6, -4.3, -2.0, -0.4], "spread": [1.3, 1.0, 0.9, 0.7]}}, "log10_reverse_rate_constant_per_second": {"r²SCAN+rVV10": [10.4, 10.7, 10.9, 11.1], "rev-vdW-DF2": [9.5, 10.0, 10.3, 10.6], "optB88-vdW": [9.4, 9.9, 10.2, 10.5], "HSE06-D3(BJ)": [7.6, 8.4, 9.0, 9.4], "ωB97M-V": [8.0, 8.7, 9.2, 9.6], "spread": [2.8, 2.3, 1.9, 1.7]}, "log10_chance_that_a_colliding_molecule_reacts_before_it_leaves": {"r²SCAN+rVV10": [-19.4, -16.3, -14.2, -12.6], "rev-vdW-DF2": [-20.1, -16.8, -14.6, -13.0], "optB88-vdW": [-20.6, -17.2, -14.9, -13.3], "HSE06-D3(BJ)": [-20.0, -16.7, -14.5, -12.9], "ωB97M-V": [-20.5, -17.2, -14.9, -13.2], "spread": [1.2, 0.9, 0.7, 0.7]}, "log10_rate_per_site_per_second": {"r²SCAN+rVV10": [-14.2, -11.1, -9.0, -7.5], "rev-vdW-DF2": [-14.8, -11.6, -9.4, -7.8], "optB88-vdW": [-15.3, -12.0, -9.8, -8.1], "HSE06-D3(BJ)": [-14.7, -11.5, -9.3, -7.8], "ωB97M-V": [-15.2, -11.9, -9.7, -8.1], "spread": [1.1, 0.9, 0.8, 0.6]}}]}, "run_times": ["r²SCAN+rVV10 relaxation, with the learned potential PET-MAD choosing the steps, 6 runs (107 to 109 atoms): 76 to 494 s each on 16 vCPUs (AMD EPYC, Intel Xeon).", "r²SCAN+rVV10 single point, with a search for lower electronic states, 9 runs (107 to 109 atoms): 90 to 384 s each on 16 vCPUs (AMD EPYC, Intel Xeon).", "r²SCAN+rVV10 relaxation of a molecule in the DFT code, with the learned potential PET-MAD choosing the steps, 2 runs (2 atoms): 11 to 67 s each on 8 vCPUs (AMD EPYC, Intel Xeon).", "r²SCAN+rVV10 single point of a molecule in the DFT code, with a search for lower electronic states, 2 runs (2 atoms): 14 to 90 s each on 8 vCPUs (AMD EPYC, Intel Xeon).", "search for the step's paths with the learned potential PET-MAD and D3(BJ) (109 atoms): 1,751 s on 32 vCPUs (AMD EPYC).", "first guesses at the step's saddles with the learned potential PET-MAD and D3(BJ) (109 atoms): 347 s on 16 vCPUs (AMD EPYC).", "searches for saddles and their ends with a learned potential, and not DFT, 3 runs (109 atoms): 32 to 90 s each on one shared H100.", "turning groups about their bonds, with no energies: 2 s on 4 vCPUs (Intel Xeon).", "checks of the proposed structures with the learned potential PET-MAD and D3(BJ) (109 atoms): 149 s on 8 vCPUs (AMD EPYC).", "r²SCAN+rVV10 search for saddles and their ends in the DFT code, with the learned potential PET-MAD choosing the steps (109 atoms): 1,499 s on 32 vCPUs (AMD EPYC).", "anneals by molecular dynamics, and relaxations with a learned potential, and not DFT (107 atoms): 23 s on one shared H100.", "rev-vdW-DF2 single point of a molecule in the DFT code, with a search for lower electronic states, 2 runs (2 atoms): 11 to 21 s each on 8 vCPUs (AMD EPYC, Intel Xeon).", "optB88-vdW single point of a molecule in the DFT code, with a search for lower electronic states, 2 runs (2 atoms): 9 to 93 s each on 8 vCPUs (AMD EPYC, Intel Xeon).", "HSE06-D3(BJ) single point of a molecule in the DFT code, with a search for lower electronic states, 2 runs (2 atoms): 13 to 109 s each on 8 vCPUs (AMD EPYC, Intel Xeon).", "ωB97M-V single point of a molecule in the DFT code, with a search for lower electronic states, 2 runs (2 atoms): 33 to 199 s each on 8 vCPUs (AMD EPYC, Intel Xeon).", "rev-vdW-DF2 single point, with a search for lower electronic states (107 atoms): 86 s on 16 vCPUs (Intel Xeon).", "optB88-vdW single point, with a search for lower electronic states (107 atoms): 110 s on 16 vCPUs (Intel Xeon).", "HSE06-D3(BJ) single point, with a search for lower electronic states (107 atoms): 28 s on one H100.", "ωB97M-V single point, with a search for lower electronic states (107 atoms): 53 s on one H100.", "rev-vdW-DF2 single points on 4 structures in the DFT code, with a search for lower electronic states (109 atoms): 380 s on 16 vCPUs (Intel Xeon).", "optB88-vdW single points on 4 structures in the DFT code, with a search for lower electronic states (109 atoms): 703 s on 16 vCPUs (Intel Xeon).", "HSE06-D3(BJ) single points on 4 structures in the DFT code, with a search for lower electronic states (109 atoms): 92 s on one H100.", "ωB97M-V single points on 4 structures in the DFT code, with a search for lower electronic states (109 atoms): 222 s on one H100.", "r²SCAN+rVV10 force constants by finite differences in the DFT code, 7 runs (107 to 109 atoms): 160 to 1,651 s each on 16 vCPUs (AMD EPYC, Intel Xeon).", "r²SCAN+rVV10 force constants by finite differences in the DFT code, 2 runs (2 atoms): 23 to 132 s each on 8 vCPUs (AMD EPYC, Intel Xeon)."]}